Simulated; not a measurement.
{"defect": "H in place of O", "place": "10.9 Å from the electrode's outer plane at interface 1 and 1.3 Å from the boundary between the oxides, in the amorphous HfO₂", "stack": "amorphous HfO₂ and amorphous SiO₂ between TiN(001) electrodes with 1.7 more O per nm²", "series": ["H in place of O, in a stack of amorphous HfO₂ and amorphous SiO₂ between TiN(001) electrodes with 1.7 more O per nm², by its depth", "Impurities in place of O beside the boundary between the oxides, in the film of interface 1, in a stack of amorphous HfO₂ and amorphous SiO₂ between TiN(001) electrodes with 1.7 more O per nm², by the element"], "model": "The clean cell has 311 atoms and an area of 116 Å², with sides of 10.8 and 10.8 Å. It repeats the electrode and the oxide with no vacuum, so it's a shorted capacitor with two interfaces, whose outer planes of metal are 23.0 Å apart. The amorphous HfO₂ lies at interface 1 and reaches 12.2 Å from it, and the amorphous SiO₂ at interface 2. The electrode is 5 atomic planes of rock-salt TiN(001). It has r²SCAN's lattice. The oxide has 2 O atoms beyond its formula for each interface. So thin a glass lies partly in layers along the electrodes. The clean stack has fields of its own, which a charged defect feels: its bands fall towards the boundary between the oxides from both sides, by about 1.2 eV through the SiO₂. The learned potential PET-MAD melted the oxide and cooled it over 19 ps to its bulk's density, with springs that kept the electrode whole, the silica fully bonded and the layers from mixing. r²SCAN took the lowest of 3 such stacks, tried 56 local disturbances on it (none of the last round lowered it by over 0.06 eV), and relaxed its atoms and period. It is one model, and a real interface has many structures. A barrier comes from a straight line through the oxide's inner potentials, extended towards the metal, though in a glass they can bend. ", "method": "Plane-wave PAW DFT, with waves that fade out about a cutoff of 510 eV and end at 561, a shifted 2×2×1 k-mesh and 0.2 eV of Gaussian smearing, extrapolated to none. The meta-GGA r²SCAN and the screened hybrid HSE06 each relaxed all the atoms, and the meta-GGA LAK is a single point on r²SCAN's structures. Each functional's last run had a search for lower electronic states, and a free spin unless a note says otherwise. A hybrid gives the oxide the widest gap of these, and is the least suited to the metal. The learned potential PET-MAD relaxed 13 starts at this site. r²SCAN relaxed 3 of the resulting forms, and then the lowest with its ions moved as for a higher and a lower charge. HSE06 began from r²SCAN's lowest, from any near rival of another charge, and with those moves if a level lay near the Fermi level. Before r²SCAN's lowest form was chosen, another learned potential relaxed 64 distortions of the best so far, and r²SCAN relaxed 2 of the new forms that it gave. The lattice is the clean stack's. Every formation energy includes r²SCAN's step to a 4×4×1 mesh, which is +0.00 eV. The oxide's band edges are its bulk's in the same functional, lined up by the potential at its inner atoms. A glass's lie in the tails of its bands. The cell is neutral, so any charge on the defect comes from the electrodes, whose Fermi level sets it. Every value is for this cell's 8.6 × 10¹³ defects per cm², with no correction to a lone defect. Inside the oxide that density favours smaller charges, lowers a positive defect's levels and raises a negative one's. No value has vibrations or temperature.", "known_errors": "Against 10 measured barriers for electrons, in stacks with stoichiometric interfaces, HSE06 was 1.34 eV off on average (42% of their size), mostly too low. That failed our check, as it did no better between like cases than predicting no change. Against 8 measured barriers for electrons, in stacks with oxidised interfaces, HSE06 was 0.80 eV off on average (25% of their size), mostly too low. That failed our check, as it did no better between like cases than predicting no change. A defect's shift of the barrier had the measured sign in 9 of 9 cases in HSE06, as a median over sites, though 7 of those medians were under 0.1 eV. No formation energy or size of a shift was checked. Where this model's barriers differ from a real gate's, a defect inside the oxide can take another charge there, and its energy differs by about its charge times that. In r²SCAN, doubling the cell's area (at one k-point) lowered the formation energies of charged defects inside the oxide by 0.07 to 0.21 eV in HfO₂ (four cases, averaging 3.5% of their mean size) and by 0.4 to 0.5 eV in SiO₂ (three, 23%). It moved two in amorphous Al₂O₃ by −0.1 and +0.7 eV, the second of which had rebuilt the small cell's glass, and two at an interface by up to 0.06 eV. A harder search, from other random starts, agreed within 0.02 eV in 22 of 23 sampled cases, and lowered one O vacancy in a glass by 1.4 eV (23%). Both used only PET-MAD. Further starts from another learned potential lowered 5 of 50 cases by over 0.1 eV, by a median of 0.4 eV (19%) and up to 4.8, and the method says whether this case had those. No search annealed, so a lower form can still be missed, above all in a glass.", "notes": ["In HSE06 the bonding also changed over 5 Å from the defect (O150–Hf220, Hf220–O247, O134–Hf220 and O184–Hf220), which is particular to this model, and the bands' shifts include that dipole. Atoms there moved by up to 0.9 Å, so in another cell the energy could differ by half an eV or more.", "In LAK charge 0 is only 0.06 eV higher.", "In r²SCAN charge +1 is only 0.05 eV higher, and may well be the lower for a lone defect.", "In r²SCAN charge −1 is only 0.04 eV higher, and may well be the lower for a lone defect.", "By a continuum model that is good to about a factor of two, with a charge of −1 its periodic copies raise the formation energy by roughly 0.1 eV, against a lone defect's between the same electrodes.", "In HSE06 and LAK the program warned that some Bader basins are unstable, as they can be in a metal, so those atoms' charges are less sure."], "conventions": "A formation energy exchanges atoms with H₂ molecules and O₂ molecules. Edges and peaks count from the Fermi level, and the near atoms' places from the defect, with z rising through the oxide from interface 1 to 2. The barrier runs from the Fermi level to the oxide's conduction edge, and HSE06's is for its own relaxed stack. The bands' shift fades towards a far electrode because the two are shorted. A peak is one in the density of Kohn–Sham states on the oxide's atoms near the defect, between −5 and +2.8 eV, and isn't a charge transition level. An orbital of both spins that lay wholly on those atoms would count as two states. The defect's charge state counts from the clean site, and is inferred from the count of electrons, the spin and the electrode's gain of Bader electrons, where those agree. Other charge states are given if they were found within 0.7 eV in r²SCAN, or 0.35 in HSE06. The electrode's gain is a tenth to four fifths of the charge, since the oxide's polarisation offsets part of it, and its outer layer can take part.", "the_site_in_the_clean_stack_in_r²SCAN": [{"atom": "O146", "bonds_angstrom": ["Hf 2.04", "Hf 2.19", "Hf 2.27"], "bader_charge": -1.37}], "formation_energy_eV": {"r²SCAN": 6.09}, "inferred_charge_state": {"LAK": "−1", "r²SCAN": "0"}, "other_charge_states_found_eV_higher": {"HSE06": {"+1": 0.15, "0": 0.11}, "LAK": {"+1": 0.25, "0": 0.06}, "r²SCAN": {"+1": 0.05, "−1": 0.04}}, "agreement_of_the_functionals": {"formation_energy": "the same sign in all, with a spread of 0.28 eV, or 5% of its mean size"}, "relaxed_structure": {"HSE06": {"place": "11.3 Å from the electrode's outer plane at interface 2 and 0.5 Å from the boundary between the oxides, in the amorphous HfO₂", "bonds_angstrom": {"H312": {"Hf190": 1.87, "Hf228": 1.93}}, "new_bonds_between_host_atoms_angstrom": {"Hf131–O167": 2.63, "O135–Hf190": 2.69, "Hf147–O207": 2.14, "O150–Hf220": 2.05, "Hf182–O288": 2.83, "Hf220–O247": 2.57}, "broken_bonds_angstrom": {"O134–Hf220": 3.3, "O167–Hf190": 3.53, "O184–Hf220": 3.4, "O207–Hf220": 4.61, "O207–Hf226": 3.26}, "largest_move_of_a_host_atom_angstrom": {"within 5 Å": 2.41, "beyond": 0.92}, "near_atoms_angstrom": {"H312": [0.0, 0.0, 0.0], "Hf190": [0.92, -1.6, -0.23], "Hf228": [-1.68, 0.32, -0.9], "O138": [-1.16, 1.96, 0.52], "O291": [0.75, -1.41, 1.74], "O207": [1.94, -0.31, -1.45], "O135": [-0.6, -0.83, -2.3], "O167": [-2.28, -0.64, 0.91], "O153": [-0.52, 1.95, -1.99], "O168": [-2.77, 0.17], "Si300": [-1.89, -2.15, 1.21], "O241": [1.81, 1.65, 2.07], "O169": [1.44, 2.99, -0.24], "Si259": [-1.8, 2.32, 1.95], "O225": [-2.97, -1.35, -1.38], "Hf148": [-0.49, 3.51, -0.78], "Si290": [2.5, 2.6, 0.95]}}, "r²SCAN": {"bonds_angstrom": {"H312": {"Hf190": 2.07, "Hf147": 2.14}}, "new_bonds_between_host_atoms_angstrom": {"O150–Hf220": 2.05, "Hf182–O288": 2.36}, "broken_bonds_angstrom": {"O134–Hf220": 3.04, "O144–Hf182": 2.95, "O184–Hf220": 3.05}, "largest_move_of_a_host_atom_angstrom": {"within 5 Å": 0.67, "beyond": 0.34}}, "r²SCAN's other form, which is the lowest in LAK": {"place": "11.4 Å from the electrode's outer plane at interface 2 and 0.5 Å from the boundary between the oxides, in the amorphous HfO₂", "bonds_angstrom": {"H312": {"Hf190": 1.86, "Hf228": 1.93}}, "new_bonds_between_host_atoms_angstrom": {"Hf131–O167": 2.69, "O135–Hf190": 2.6, "Hf147–O207": 2.13, "O150–Hf220": 2.04, "Hf182–O288": 2.78, "Hf220–O247": 2.8}, "broken_bonds_angstrom": {"O134–Hf220": 3.2, "O167–Hf190": 3.45, "O184–Hf220": 3.31, "O207–Hf220": 4.57, "O207–Hf226": 3.19}, "largest_move_of_a_host_atom_angstrom": {"within 5 Å": 2.43, "beyond": 0.81}}}, "other_minima_without_the_electronic_search": {"HSE06": [{"eV_higher": 0.11, "bonded_to": "two Hf", "spin_in_the_oxide_muB": 1.0}, {"eV_higher": 0.15, "bonded_to": "two Hf"}], "r²SCAN": [{"eV_higher": 0.04, "bonded_to": "two Hf"}]}, "electrons": {"HSE06": {"oxide_edges_nearest_the_defect_in_the_clean_stack_eV": {"valence": -4.45}, "those_edges_as_the_layer_of_defects_shifts_them_eV": {"valence": -3.94, "conduction": 1.62}, "peaks_that_it_adds_in_that_gap": [{"eV": -1.26, "state": "filled", "states_on_the_near_atoms": 0.6, "mostly_on": ["Hf190", "O135", "O207"]}, {"eV": 1.25, "state": "empty", "states_on_the_near_atoms": 0.4, "mostly_on": ["Hf148", "Hf190"]}], "bader_electrons_gained_by_the_electrode": -0.42, "bader_charges": {"H312": -0.55, "Hf190": 2.23, "Hf228": 2.71}, "their_changes_from_the_clean_stack": {"Hf190": -0.54, "Hf228": -0.04}, "spin_on_the_near_atoms_muB": 0.0, "shift_of_the_oxide's_bands_eV_by_distance_from_that_interface": {"4 Å": 0.16, "8 Å": 0.44, "12 Å": 0.4, "16 Å": 0.35, "19 Å": 0.24}}, "LAK": {"oxide_edges_nearest_the_defect_in_the_clean_stack_eV": {"valence": -3.82}, "those_edges_as_the_layer_of_defects_shifts_them_eV": {"valence": -3.36, "conduction": 1.22}, "peaks_that_it_adds_in_that_gap": [{"eV": -1.21, "state": "filled", "states_on_the_near_atoms": 0.6, "mostly_on": ["Hf190", "O135", "O207"]}, {"eV": 1.09, "state": "empty", "states_on_the_near_atoms": 0.7, "mostly_on": ["Hf148", "Hf190"]}], "bader_electrons_gained_by_the_electrode": -0.42, "bader_charges": {"H312": -0.57, "Hf190": 2.35, "Hf228": 2.72}, "their_changes_from_the_clean_stack": {"Hf190": -0.42, "Hf228": -0.03}, "spin_on_the_near_atoms_muB": 0.0, "shift_of_the_oxide's_bands_eV_by_distance_from_that_interface": {"4 Å": 0.14, "8 Å": 0.38, "12 Å": 0.39, "16 Å": 0.33, "19 Å": 0.27}}, "r²SCAN": {"oxide_edges_nearest_the_defect_in_the_clean_stack_eV": {"valence": -3.66}, "those_edges_as_the_layer_of_defects_shifts_them_eV": {"valence": -3.76, "conduction": 0.68}, "peaks_that_it_adds_in_that_gap": [{"eV": -0.29, "state": "filled", "states_on_the_near_atoms": 0.7, "mostly_on": ["Hf190", "H312"]}], "bader_electrons_gained_by_the_electrode": 0.02, "bader_charges": {"H312": -0.67, "Hf190": 2.27, "Hf147": 2.67}, "their_changes_from_the_clean_stack": {"Hf190": -0.45, "Hf147": -0.06}, "spin_on_the_near_atoms_muB": 0.68, "shift_of_the_oxide's_bands_eV_by_distance_from_that_interface": {"5 Å": -0.01, "7 Å": -0.06, "11 Å": -0.02, "15 Å": 0.04, "19 Å": 0.01}}}, "run_times": ["search of the defect's forms with the learned potential PET-MAD (311 atoms): 417 s on 16 vCPUs (AMD EPYC).", "relaxation with r²SCAN, 2 runs (311 atoms): 142 to 731 s each on 16 vCPUs (AMD EPYC).", "single point with r²SCAN, 5 runs (311 atoms): 472 to 2,745 s each on 32 vCPUs (AMD EPYC, AMD EPYC 9755).", "relaxation with r²SCAN, 7 runs (311 atoms): 1,146 to 3,898 s each on 32 vCPUs (AMD EPYC, AMD EPYC 9755).", "relaxations with a learned potential, and not DFT (311 atoms): 13 s on one shared H100.", "single point with r²SCAN (311 atoms): 939 s on 60 vCPUs (AMD EPYC).", "single point with HSE06, 4 runs (311 atoms): 277 to 339 s each on one H100.", "relaxation with HSE06, 4 runs (311 atoms): 39 to 95 s each on one H100.", "single point with HSE06 (311 atoms): 262 s on one H200.", "relaxation with HSE06, 5 runs (311 atoms): 2,294 to 5,695 s each on 60 vCPUs (AMD EPYC, Intel Xeon).", "single point with LAK, 4 runs (311 atoms): 738 to 4,007 s each on 32 vCPUs (AMD EPYC, AMD EPYC 9755, Intel Xeon)."]}